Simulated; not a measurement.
{"formula": "PbCdZnF6", "space_group": "P-31c", "property": "effective masses", "method": {"name": "r²SCAN without spin–orbit coupling or phonons, as the bare bands' conductivity masses, averaged over each edge's carriers at 300 K", "program": "The DFT code and BoltzTraP2 26.3.1", "known_error": "Without spin–orbit coupling, masses in compounds of Tl, Pb, Bi, Po or At can be far off, and in our tests on two lead chalcogenides were about four times the measured ones or more."}, "notes": ["A carrier's mass is the harmonic mean over directions.", "The distance to the next band is the least at one k-point, among the states within 0.1 eV of the edge.", "Spin–orbit coupling on its heavy atoms can change the masses markedly.", "Coordinates of k are in the reciprocal axes of the conventional cell.", "The remaining notes are on the crystal's structure and ground state.", "Without spin–orbit coupling, the gap in r²SCAN of a halide of Tl or Pb is typically about 10% too narrow.", "With spin–orbit coupling a gap in r²SCAN is usually too narrow, so it needn't be nearer the real one than the gap without."], "structure": {"cell": {"a": 5.618, "c": 10.244}, "sites": [["Pb", "2b", 0, 0, 0], ["Cd", "2c", "1/3", "2/3", 0.25], ["Zn", "2d", "2/3", "1/3", 0.25], ["F", "12i", 0.0263, 0.371, 0.6399]], "relaxed_in": "r²SCAN", "starting_structure": "a calculated one from the Alexandria database"}, "values": {"electron_mass_mₑ": 0.64, "electron_masses_by_direction_mₑ": {"in the ab plane": 0.6, "along c": 0.72}, "electron_density_of_states_mass_mₑ": 0.63, "effective_density_of_conduction_states_at_300_K_per_cm3": 1.2e+19, "conduction_bottom_at": "Γ", "distance_to_the_next_conduction_band_eV": 0.82, "hole_mass_mₑ": 1.4, "hole_masses_by_direction_mₑ": {"in the ab plane": 1.5, "along c": 1.1}, "hole_density_of_states_mass_mₑ": 2.1, "effective_density_of_valence_states_at_300_K_per_cm3": 7.6e+19, "valence_top_at": "near k = (0.34, 0.32, 0.49)", "distance_to_the_next_valence_band_eV": 0.43}, "ground_state": {"method": "r²SCAN", "program": "dft", "energy_above_hull_meV_per_atom": 42, "magnetic_order": "none"}, "run_times": {"this_property": ["r²SCAN single point with band energies, 2 runs (18 atoms, 48 k-points): 7 s (bands at 1 k-point) and 18 s (bands at 35 k-points) on 4 vCPUs.", "r²SCAN single point with band energies, 4 runs (18 atoms, 48 k-points): from 12 s (bands at 212 k-points) to 18 s (bands at 320 k-points) on 16 vCPUs (Intel Xeon), summing to 62 s.", "BoltzTraP2, band interpolation and Boltzmann transport (18 atoms, 4 bands, 438 irreducible k-points): 5 s on 4 vCPUs (Intel Xeon).", "Together these used 19 vCPU-minutes."]}}